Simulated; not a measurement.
{"series": "Planar faults in zinc-blende ZnS", "what_changes": "the fault or slip", "about": "These values are gathered from the members' own records, and the series may have further members that aren't given here. A pair of members is compared in the methods that have both. The methods disagree on it if two put it in opposite orders, each by more than any stated margin, and it's otherwise too close to tell if one is within that margin. Signs are counted likewise. A percentage is null where the mean size is within the margin. Agreement between methods doesn't show that they're right.", "quantities": [{"quantity": "the fault's energy, in mJ/m²", "methods_and_checks": [{"for": ["antiphase boundary on (1 1 0)", "antiphase boundary on (1 1 2)", "shifted antiphase boundary on (1 1 0)"], "about": "r²SCAN relaxed a member in the DFT code, with plane waves and PAW, and any other functional is a single point on that structure, scaled to its own volume but for HSE06 and TASK. Boundaries of this sort haven't been checked against measurements."}, {"for": ["coherent twin boundary on (1 1 1)", "extrinsic stacking fault on (1 1 1)", "inclusion of four hexagonally stacked layers on (1 1 1)", "intrinsic stacking fault on (1 1 1)", "twin lamella three spacings thick on (1 1 1)"], "about": "r²SCAN relaxed a member in the DFT code, with plane waves and PAW, and any other functional is a single point on that structure, scaled to its own volume but for HSE06 and TASK. Against measured intrinsic, I2 and single Shockley faults in 20 semiconductors, the median error was 10% (6 mJ/m²) in r²SCAN, 11% in HSE06, 18% in PBEsol and 29% in LDA. r²SCAN missed by a factor of 1.7 to 4.6 in ZnO, where it was low, and in GaN, InN, BeO, ZnS and ZnSe, where it was high. Other stackings' energies weren't checked."}], "members": [{"member": "antiphase boundary on (1 1 0)", "note": "This boundary is only metastable. ", "r2SCAN": 2539.0, "HSE06": 2567.0, "PBEsol": 2320.0, "LDA": 2390.0}, {"member": "antiphase boundary on (1 1 2)", "note": "In HSE06 the DFT code warned of excitonic_instability. That is a numerical caution on a cell with little or no gap, and not a finding. The two unlike boundaries charge each other, so that in r²SCAN an electron's potential energy changes by about 1.0 eV from one to the other. So the energy depends on their spacing, and no band edges are given, as the cell's aren't a lone boundary's.", "r2SCAN": 2569.0, "HSE06": 2680.0, "PBEsol": 2395.0, "LDA": 2498.0}, {"member": "coherent twin boundary on (1 1 1)", "r2SCAN": 5.9, "HSE06": 2.5, "PBEsol": 6.0, "LDA": 7.6}, {"member": "extrinsic stacking fault on (1 1 1)", "r2SCAN": 11.8, "HSE06": 5.1, "PBEsol": 12.0, "LDA": 15.3}, {"member": "inclusion of four hexagonally stacked layers on (1 1 1)", "r2SCAN": 25.4, "HSE06": 11.8, "PBEsol": 26.4, "LDA": 33.7}, {"member": "intrinsic stacking fault on (1 1 1)", "r2SCAN": 12.4, "HSE06": 5.6, "PBEsol": 12.8, "LDA": 16.3}, {"member": "shifted antiphase boundary on (1 1 0)", "r2SCAN": 523.0, "HSE06": 498.0, "PBEsol": 519.0, "LDA": 589.0}, {"member": "twin lamella three spacings thick on (1 1 1)", "r2SCAN": 11.7, "HSE06": 5.0, "PBEsol": 11.9, "LDA": 15.2}], "agreement": {"margin": 2.0, "all methods": {"on_each_member's_sign": {"agree": 8, "disagree": 0}, "on_each_pair's_order": {"agree": 25, "disagree": 0, "too_close_to_tell": 3}}, "HSE06 against r2SCAN": {"on_each_member's_sign": {"agree": 8, "disagree": 0}, "on_each_pair's_order": {"agree": 25, "disagree": 0, "too_close_to_tell": 3}, "mean_difference": 9.6, "mean_absolute_difference_as_percent_of_the_mean_size": 3.5, "mean_absolute_difference_in_changes_between_members_as_percent_of_their_mean_size": 3.6}, "PBEsol against r2SCAN": {"on_each_member's_sign": {"agree": 8, "disagree": 0}, "on_each_pair's_order": {"agree": 25, "disagree": 0, "too_close_to_tell": 3}, "mean_difference": -49.4, "mean_absolute_difference_as_percent_of_the_mean_size": 7.0, "mean_absolute_difference_in_changes_between_members_as_percent_of_their_mean_size": 7.5}, "LDA against r2SCAN": {"on_each_member's_sign": {"agree": 8, "disagree": 0}, "on_each_pair's_order": {"agree": 25, "disagree": 0, "too_close_to_tell": 3}, "mean_difference": -16.6, "mean_absolute_difference_as_percent_of_the_mean_size": 5.4, "mean_absolute_difference_in_changes_between_members_as_percent_of_their_mean_size": 5.9}}}, {"quantity": "the narrowing of the gap in the repeated cell, in eV", "methods_and_checks": ["Repeating the fault confines an edge that it doesn't bind, which lessens a narrowing or makes it negative. A lone fault has no such part. r²SCAN relaxed a member in the DFT code, with plane waves and PAW, and any other functional is a single point on that structure, scaled to its own volume but for HSE06 and TASK. Against 12 measured falls of an exciton's energy at stacking faults, HSE06's narrowing had a median error of 23% (0.03 eV). It was within 15% for six of seven faults in 4H-SiC and 78% too large for the (4,1) fault, and 31 to 52% too small in GaN, ZnO and GaAs. Other boundaries' levels weren't checked. Cells half as long again moved five narrowings by 0.02 eV (14%) on average, and more than doubled 3C-SiC's, which is polar."], "members": [{"member": "antiphase boundary on (1 1 0)", "note": "This boundary is only metastable. ", "HSE06": 1.838, "r2SCAN": 1.648, "TASK": 2.353}, {"member": "coherent twin boundary on (1 1 1)", "HSE06": -0.005, "r2SCAN": -0.005, "TASK": -0.008}, {"member": "extrinsic stacking fault on (1 1 1)", "HSE06": -0.005, "r2SCAN": -0.007, "TASK": -0.008}, {"member": "inclusion of four hexagonally stacked layers on (1 1 1)", "HSE06": -0.006, "r2SCAN": -0.01, "TASK": -0.01}, {"member": "intrinsic stacking fault on (1 1 1)", "HSE06": -0.006, "r2SCAN": -0.007, "TASK": -0.009}, {"member": "shifted antiphase boundary on (1 1 0)", "HSE06": 0.084, "r2SCAN": 0.072, "TASK": 0.076}, {"member": "twin lamella three spacings thick on (1 1 1)", "HSE06": -0.004, "r2SCAN": -0.006, "TASK": -0.007}], "agreement": {"margin": 0.01, "all methods": {"on_each_member's_sign": {"agree": 2, "disagree": 0, "too_close_to_tell": 5}, "on_each_pair's_order": {"agree": 11, "disagree": 0, "too_close_to_tell": 10}}, "r2SCAN against HSE06": {"on_each_member's_sign": {"agree": 2, "disagree": 0, "too_close_to_tell": 5}, "on_each_pair's_order": {"agree": 11, "disagree": 0, "too_close_to_tell": 10}, "mean_difference": -0.0301, "mean_absolute_difference_as_percent_of_the_mean_size": 10.8, "mean_absolute_difference_in_changes_between_members_as_percent_of_their_mean_size": 10.4}, "TASK against HSE06": {"on_each_member's_sign": {"agree": 2, "disagree": 0, "too_close_to_tell": 5}, "on_each_pair's_order": {"agree": 11, "disagree": 0, "too_close_to_tell": 10}, "mean_difference": 0.0701, "mean_absolute_difference_as_percent_of_the_mean_size": 27.7, "mean_absolute_difference_in_changes_between_members_as_percent_of_their_mean_size": 27.5}}}]}